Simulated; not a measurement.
{"formula": "Fe2NiAu", "space_group": "P4/mmm", "property": "electric field gradients and quadrupole couplings", "method": {"name": "r²SCAN", "program": "our DFT code", "known_error": "These runs use our DFT code's usual PAW data, as the ground state did."}, "notes": ["The gradients are for atoms at rest. Vzz is the tensor's principal value of largest size. A coupling is the size of eQVzz/h, for the isotope's tabulated quadrupole moment Q (Stone, IAEA, INDC(NDS)-0833, 2021).", "Spin–orbit coupling is left out, which can move the gradients at and beside Au. In our tests it moved some heavy elements' by next to nothing, and Bi's in Bi₂Se₃ by over half.", "The gradients are those of the magnetic state, whose order, uneven filling of the orbitals or slight distortion can give a site a gradient or an asymmetry that the structure's symmetry forbids. Where it makes a site's atoms differ, the largest is given. An NQR line leaves out the hyperfine field of that order, which would split it.", "The remaining notes are on the crystal's structure and ground state.", "r²SCAN puts the magnetic metals Cr, Fe and Co too low in energy beside many of their compounds, so one that has been made can seem unstable, most of all where that element is among its competing phases.", "r²SCAN can give a metal moments that are too large, or that the real one lacks, and can choose the wrong order."], "caution": "Some of these results are doubtful; see the notes after them.", "structure": {"cell": {"a": 3.67, "c": 3.871}, "sites": [["Fe", "2e", 0, 0.5, 0.5], ["Ni", "1a", 0, 0, 0], ["Au", "1c", 0.5, 0.5, 0]], "relaxed_in": "r²SCAN", "starting_structure": "a calculated one from the Alexandria database"}, "values": {"sites": {"Fe": {"Vzz_1e21_V_per_m2": 5.03, "asymmetry": 0.06}, "Ni": {"Vzz_1e21_V_per_m2": -1.84, "asymmetry": 0.0, "isotope": "61Ni", "quadrupole_coupling_size_MHz": 7.22, "highest_NQR_line_MHz": 3.61}, "Au": {"Vzz_1e21_V_per_m2": -5.04, "asymmetry": 0.0, "Vzz_axis": "along c", "isotope": "197Au", "quadrupole_coupling_size_MHz": 66.7, "highest_NQR_line_MHz": 33.4}}}, "ground_state": {"method": "r²SCAN", "program": "our DFT code", "energy_above_hull_meV_per_atom": 61, "magnetic_order": "ferromagnetic"}, "notes_on_the_results": {"notes": ["By Löwdin's projections in our DFT code, Au's d orbitals hold 9.60 electrons, and dxy + dx²−y² − (dxz + dyz)/2 − dz² is +0.01, with z along the axis of Vzz. These counts move charge from anions to cations, so they compare only between sites with like neighbours, and to about 0.03 electron. A positive imbalance makes Vzz more positive, but uneven p orbitals, which aren't counted, often outweigh it.", "The gradient at Au is less sure than the known error says. Those of linear gold(I) were 11 to 38% too small, and those of square-planar gold(III) up to 1.9 mm/s off, most of all where the measured one is near zero.", "The gradient at Ni is less sure than the known error says. In our repeats of gradients over 0.3 × 10²¹ V/m² that passed our other checks, our DFT code's and VASP's sizes differed by over a quarter at 17 of 48 sites of Ni, against 4% of the sites of most other elements.", "At Fe and Ni, a coarser mesh of k-points may change the gradient by up to a quarter, or by 0.04 × 10²¹ V/m² where it is small."]}, "run_times": {"this_property": ["Our DFT code, r²SCAN single point with electric field gradients (4 atoms, 18,900 k-points, spin-polarised): 28 s on 16 vCPUs (AMD EPYC).", "Our DFT code, r²SCAN single point with electric field gradients on a coarser k-mesh as a check (4 atoms, 7,260 k-points, spin-polarised): 2.3 min on 4 vCPUs (Intel Xeon).", "Our DFT code, r²SCAN single point (4 atoms, 3,888 k-points, spin-polarised): 55 s on 4 vCPUs (AMD EPYC).", "Together these used 20 vCPU-minutes."]}}